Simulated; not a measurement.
{"material": "amorphous SiO₂/largely crystalline HfO₂ with an oxide layer of 50% Cs and 50% Sc", "family": "dipole layers between amorphous silica and largely crystalline hafnia", "design": {"dopant": "Cs", "codopant": "Sc", "share": 50}, "added_cations_1e14_per_cm2": {"Cs": 3.63, "Sc": 3.63}, "method": "Learned potentials made this structure. NEP89 quenched the two films, and PET-MAD relaxed them, and then, with every mass set to 25 u, melted the middle of the stack at 5000 K, held it at 3200 K for 4.5 ps, cooled it to 1400 K in 9 ps and then to 100 K, and relaxed it. r²SCAN at 500 eV (PAW, Γ point, dipole correction) then relaxed it for up to 12 steps, towards 0.12 eV/Å. Atoms tagged 0 stayed where the potentials put them, and those tagged 2 moved as one body. The undoped stacks' and crystalline oxides' values were calculated beforehand in the DFT code, with the same PAW files. A threshold shift is the vacuum step of a blank, which is the same stack with a layer of HfO₂, less this stack's.", "check_against_measurements": "This method missed its check: for six elements, differences between mean shifts were 0.32 V off, where 0.25 was allowed and predicting no change gives 0.44. That supports a large change's direction, and not its size. The other quantities are unchecked. No measured shift was compared for Cs. Measured with Sc alone, in other stacks: −0.05 V for a whole film of its oxide, with fixed charge taken out (Adachi et al., ECS Transactions 11(4), 157, 2007).", "limits": "There is no silicon channel, gate metal or fixed charge, and the layer was put at the interface by hand. The potentials have no explicit long-range electrostatics. PET-MAD's energies favour large dipoles more than r²SCAN's do, so it probably exaggerates differences between layers. The slab's free faces can set its gap. The melt's height is fixed by an assumed volume for each oxide, which the added thickness mostly repeats.", "note": "This is one small glass. Its step scatters from glass to glass by 0.6 to 1.2 V, depending on the layer, so only the mean of many is a prediction. A state's shares are as the DFT code divides it among the atoms, and another division would give other shares.", "zero_of_the_shifts": "The blank only adds HfO₂ to HfO₂, which should shift nothing, yet its vacuum step lies 0.26 ± 0.05 V from that of the stack with no layer, for an unknown cause. So the zero of these shifts is unsure by about that much, and those from the blank were mostly more negative than the measured ones.", "threshold_shift_of_all_cells_V": {"mean": -1.004, "standard_error": 0.094, "cells": 127, "mean_from_the_stack_with_no_layer": -0.738}, "r2SCAN": {"vacuum_step_hafnia_less_silica_eV": -0.326, "slab_gap_eV": 3.779, "highest_filled_state_shares": {"Si": 0.0, "O": 0.92, "Hf": 0.03, "Sc": 0.02, "Cs": 0.02}, "lowest_empty_state_shares": {"Si": 0.04, "O": 0.54, "Hf": 0.22, "Sc": 0.06, "Cs": 0.14}, "threshold_shift_V": -1.047, "largest_force_left_eV_per_angstrom": 0.072, "dopants": {"Cs": {"effective_coordination_number": 7.23, "oxygen_bond_angstrom": 3.241, "share_of_its_oxygens_on_Si": 0.54, "share_of_its_oxygens_on_Hf": 0.46}, "Sc": {"effective_coordination_number": 4.93, "oxygen_bond_angstrom": 2.094, "share_of_its_oxygens_on_Si": 0.06, "share_of_its_oxygens_on_Hf": 0.88}}, "Si_O_Si_bridges": 47, "oxygens_on_one_Si": 2, "O_O_bonds": 0}, "structure_from_the_learned_potentials": {"cell_angstrom": [10.5, 10.5, 30.0], "elements": "Si Si Si O Si O Si O O O O Si Si Si Si O O Si O Si Si O O Si O Si O O Si O O Si O Si O Si Si O Si Si Si O O O O O O O O Si O O O O Si O O O O O O O O O O O O O O O O O O Hf Hf O O O O O O O O O Hf O O O O O O O O Hf O O O Hf O Hf O O Hf O Hf Hf Hf O O O Hf O O Hf Hf O O Hf O O Hf Hf O O O Hf Hf O O Hf Hf O Hf O O O O Hf Hf O O Hf O O O Sc Sc O O Cs Sc O O O Sc Cs Cs O Cs O", "tags": "1011110001110111010111011010011010000100011100000101010010010000010101112111121121112221222121112212112211222222221122221121211112112121121212211111111111111111", "positions_angstrom": [[2.918, 6.579, 11.77], [4.583, 10.281, 6.392], [5.734, 5.896, 11.31], [9.201, 2.254, 12.244], [9.997, 8.886, 12.25], [8.262, 3.876, 10.36], [7.96, 3.932, 8.777], [3.571, 0.845, 5.634], [2.392, 4.998, 7.896], [1.898, 2.453, 12.244], [5.828, 6.786, 9.97], [8.576, 6.311, 12.09], [2.43, 1.911, 6.151], [2.974, 1.328, 11.719], [4.524, 3.242, 10.573], [2.878, 0.897, 10.149], [4.439, 0.126, 7.994], [1.793, 3.901, 11.475], [9.932, 1.533, 7.65], [9.382, 3.661, 11.497], [8.329, 0.958, 11.632], [4.453, 6.257, 12.198], [4.771, 2.489, 9.172], [2.278, 9.287, 13.454], [5.644, 4.311, 10.978], [3.667, 1.329, 8.796], [2.939, 6.673, 10.133], [2.744, 3.464, 5.722], [8.448, 7.494, 6.948], [9.242, 7.556, 12.881], [2.942, 0.001, 12.573], [3.612, 7.319, 6.679], [1.965, 5.329, 12.261], [7.721, 10.218, 6.21], [0.664, 5.128, 6.03], [2.115, 6.365, 8.727], [6.062, 6.389, 8.417], [6.83, 1.068, 12.019], [2.249, 4.91, 6.271], [8.604, 1.15, 8.504], [9.87, 1.815, 6.046], [3.04, 3.915, 10.43], [10.465, 8.506, 10.72], [8.807, 6.562, 10.501], [9.361, 3.34, 5.709], [0.924, 1.578, 5.581], [7.606, 2.42, 8.319], [9.434, 7.773, 8.226], [8.337, 8.736, 5.908], [9.962, 7.342, 9.671], [4.711, 6.505, 7.557], [4.372, 2.179, 11.806], [7.852, 10.403, 7.823], [8.94, 10.077, 12.294], [9.651, 4.77, 6.452], [9.295, 4.494, 8.025], [0.627, 6.308, 9.32], [6.132, 10.405, 5.865], [3.072, 6.178, 5.622], [9.182, 4.884, 12.584], [4.128, 8.732, 6.092], [7.008, 7.414, 7.642], [8.808, 6.131, 6.118], [6.715, 4.896, 8.407], [2.352, 7.602, 7.688], [0.649, 9.32, 13.297], [8.712, 0.802, 5.467], [2.62, 7.929, 12.586], [2.51, 1.845, 7.778], [8.862, 0.877, 10.062], [6.976, 6.223, 12.281], [0.333, 3.859, 10.813], [8.714, 1.628, 24.46], [3.087, 6.871, 20.413], [8.405, 10.274, 20.343], [7.302, 5.139, 20.441], [1.852, 3.161, 18.797], [8.684, 3.379, 22.505], [9.804, 3.302, 18.854], [5.012, 4.81, 17.074], [1.029, 8.614, 24.533], [1.459, 6.921, 19.122], [9.527, 6.487, 18.618], [2.011, 5.041, 20.547], [4.838, 5.116, 22.99], [8.717, 8.62, 24.469], [8.681, 10.367, 22.513], [1.522, 8.688, 17.196], [5.958, 3.369, 22.693], [3.468, 1.62, 24.472], [8.686, 6.878, 22.504], [4.608, 1.597, 20.905], [0.714, 6.872, 22.704], [3.152, 3.362, 20.466], [4.422, 3.154, 18.914], [9.821, 5.093, 20.84], [3.469, 8.611, 24.46], [7.428, 6.869, 24.086], [2.009, 1.638, 20.812], [10.094, 5.124, 22.991], [3.66, 6.75, 15.63], [6.89, 6.799, 15.313], [7.422, 3.374, 24.086], [3.434, 6.85, 22.512], [8.448, 6.786, 20.262], [3.199, 10.457, 20.435], [10.094, 8.619, 23.003], [3.428, 10.373, 22.515], [3.429, 3.36, 22.506], [3.467, 5.107, 24.466], [10.094, 1.622, 22.998], [1.027, 1.622, 24.528], [1.024, 5.122, 24.524], [7.425, 10.371, 24.094], [5.688, 8.691, 18.988], [3.997, 7.046, 18.638], [0.706, 3.372, 22.707], [2.178, 10.367, 24.103], [6.278, 8.617, 24.517], [0.707, 10.369, 22.72], [8.392, 3.396, 20.355], [5.423, 6.793, 16.502], [6.273, 5.12, 24.515], [9.808, 10.445, 18.841], [8.714, 5.128, 24.457], [0.58, 5.048, 19.046], [5.881, 1.592, 19.281], [6.988, 3.235, 18.783], [7.325, 1.574, 20.688], [2.177, 6.864, 24.097], [0.729, 8.849, 19.084], [4.587, 8.633, 20.778], [4.837, 1.621, 22.996], [7.318, 8.517, 20.357], [6.275, 1.627, 24.519], [9.813, 1.612, 20.889], [6.967, 10.407, 18.774], [4.845, 8.615, 22.993], [0.563, 1.643, 19.339], [5.953, 10.37, 22.709], [9.825, 8.589, 20.735], [2.178, 3.368, 24.094], [5.96, 6.866, 22.695], [4.52, 5.142, 20.767], [4.429, 0.015, 18.832], [3.29, 3.498, 17.229], [5.749, 4.951, 19.036], [2.853, 9.511, 14.906], [1.856, 0.108, 18.797], [5.916, 3.098, 14.071], [3.274, 10.172, 16.827], [2.074, 8.766, 20.6], [6.567, 6.865, 18.432], [5.09, 8.852, 16.98], [2.438, 6.893, 17.103], [5.816, 9.016, 13.353], [8.868, 8.888, 16.084], [1.601, 5.062, 17.194], [8.797, 4.777, 16.154], [3.432, 1.666, 16.543]]}, "structure_after_r2SCAN": {"cell_angstrom": [10.5, 10.5, 30.0], "elements": "Si Si Si O Si O Si O O O O Si Si Si Si O O Si O Si Si O O Si O Si O O Si O O Si O Si O Si Si O Si Si Si O O O O O O O O Si O O O O Si O O O O O O O O O O O O O O O O O O Hf Hf O O O O O O O O O Hf O O O O O O O O Hf O O O Hf O Hf O O Hf O Hf Hf Hf O O O Hf O O Hf Hf O O Hf O O Hf Hf O O O Hf Hf O O Hf Hf O Hf O O O O Hf Hf O O Hf O O O Sc Sc O O Cs Sc O O O Sc Cs Cs O Cs O", "tags": "1011110001110111010111011010011010000100011100000101010010010000010101112111121121112221222121112212112211222222221122221121211112112121121212211111111111111111", "positions_angstrom": [[2.927, 6.498, 11.696], [4.583, 10.281, 6.392], [5.73, 5.898, 11.311], [9.131, 2.248, 12.242], [10.028, 8.885, 12.264], [8.255, 3.87, 10.354], [7.96, 3.932, 8.777], [3.571, 0.845, 5.634], [2.392, 4.998, 7.896], [1.907, 2.4, 12.251], [5.83, 6.779, 9.963], [8.582, 6.296, 12.098], [2.43, 1.911, 6.151], [3.001, 1.28, 11.739], [4.528, 3.216, 10.589], [2.909, 0.859, 10.158], [4.439, 0.126, 7.994], [1.794, 3.832, 11.459], [9.932, 1.533, 7.65], [9.38, 3.639, 11.477], [8.342, 0.91, 11.589], [4.452, 6.274, 12.191], [4.771, 2.489, 9.172], [2.331, 9.135, 13.352], [5.63, 4.311, 10.98], [3.667, 1.329, 8.796], [3.015, 6.553, 10.07], [2.744, 3.464, 5.722], [8.448, 7.494, 6.948], [9.26, 7.55, 12.874], [2.959, -0.027, 12.628], [3.612, 7.319, 6.679], [1.97, 5.266, 12.226], [7.721, 10.218, 6.21], [0.664, 5.128, 6.03], [2.115, 6.365, 8.727], [6.062, 6.389, 8.417], [6.82, 0.939, 11.867], [2.249, 4.91, 6.271], [8.604, 1.15, 8.504], [9.87, 1.815, 6.046], [3.032, 3.846, 10.415], [10.44, 8.538, 10.712], [8.822, 6.55, 10.504], [9.361, 3.34, 5.709], [0.924, 1.578, 5.581], [7.606, 2.42, 8.319], [9.434, 7.773, 8.226], [8.337, 8.736, 5.908], [9.956, 7.356, 9.682], [4.711, 6.505, 7.557], [4.387, 2.151, 11.816], [7.852, 10.403, 7.823], [9.004, 10.102, 12.327], [9.651, 4.77, 6.452], [9.295, 4.494, 8.025], [0.643, 6.338, 9.352], [6.132, 10.405, 5.865], [3.072, 6.178, 5.622], [9.221, 4.872, 12.547], [4.128, 8.732, 6.092], [7.008, 7.414, 7.642], [8.808, 6.131, 6.118], [6.715, 4.896, 8.407], [2.352, 7.602, 7.688], [0.696, 9.27, 13.315], [8.712, 0.802, 5.467], [2.502, 7.905, 12.294], [2.51, 1.845, 7.778], [8.93, 0.865, 10.044], [6.983, 6.243, 12.25], [0.334, 3.772, 10.791], [9.18, 0.641, 24.136], [3.573, 5.911, 20.085], [8.864, 9.3, 20.035], [7.775, 4.151, 20.108], [2.315, 2.198, 18.505], [9.15, 2.392, 22.182], [10.276, 2.318, 18.533], [5.345, 3.927, 16.789], [1.496, 7.627, 24.21], [1.946, 5.927, 18.816], [10.007, 5.55, 18.318], [2.491, 4.062, 20.24], [5.305, 4.13, 22.666], [9.184, 7.634, 24.146], [9.148, 9.381, 22.19], [1.853, 7.67, 16.878], [6.425, 2.383, 22.37], [3.935, 0.634, 24.148], [9.153, 5.892, 22.18], [5.068, 0.612, 20.579], [1.18, 5.886, 22.381], [3.628, 2.382, 20.152], [4.904, 2.188, 18.605], [10.293, 4.107, 20.512], [3.936, 7.625, 24.136], [7.894, 5.883, 23.762], [2.465, 0.642, 20.485], [10.56, 4.138, 22.667], [4.091, 5.929, 15.296], [7.331, 5.71, 15.015], [7.889, 2.387, 23.762], [3.901, 5.863, 22.188], [8.914, 5.812, 19.962], [3.659, 9.472, 20.126], [10.56, 7.633, 22.679], [3.895, 9.386, 22.191], [3.896, 2.374, 22.182], [3.934, 4.121, 24.142], [10.561, 0.635, 22.674], [1.494, 0.636, 24.204], [1.491, 4.136, 24.2], [7.892, 9.385, 23.77], [6.149, 7.712, 18.67], [4.433, 6.24, 18.288], [1.173, 2.385, 22.384], [2.645, 9.381, 23.78], [6.745, 7.631, 24.194], [1.174, 9.383, 22.396], [8.864, 2.41, 20.029], [5.856, 5.898, 16.185], [6.74, 4.134, 24.192], [10.274, 9.463, 18.55], [9.181, 4.142, 24.133], [1.056, 4.074, 18.762], [6.354, 0.616, 18.966], [7.465, 2.244, 18.438], [7.779, 0.606, 20.377], [2.644, 5.877, 23.773], [1.168, 7.837, 18.776], [5.05, 7.659, 20.47], [5.304, 0.635, 22.672], [7.778, 7.535, 20.023], [6.742, 0.64, 24.195], [10.27, 0.636, 20.562], [7.443, 9.442, 18.463], [5.312, 7.629, 22.67], [1.027, 0.661, 19.025], [6.42, 9.384, 22.386], [10.278, 7.595, 20.424], [2.644, 2.381, 23.771], [6.426, 5.88, 22.371], [4.992, 4.186, 20.408], [4.892, -0.964, 18.516], [3.716, 2.592, 16.96], [6.236, 3.953, 18.702], [3.068, 8.976, 14.724], [2.329, -0.875, 18.437], [6.252, 3.004, 13.918], [3.66, 9.334, 16.669], [2.525, 7.796, 20.276], [6.997, 5.885, 18.098], [5.674, 7.952, 16.629], [2.857, 5.945, 16.776], [5.937, 9.007, 13.516], [9.119, 7.948, 16.006], [2.052, 4.085, 16.873], [9.47, 3.866, 15.754], [3.882, 0.758, 16.301]]}, "run_times": ["melt and quench of 2 cells with the learned potential PET-MAD, 64 runs (160 atoms): 2,066 to 4,854 s each on 4 vCPUs (AMD EPYC, Intel Xeon).", "r²SCAN relaxation, 127 runs (160 atoms): 124 to 1,353 s each on 16 vCPUs (AMD EPYC, Intel Xeon).", "HSE06 single point, 4 runs (160 atoms): 469 to 1,361 s each on 16 vCPUs (AMD EPYC, Intel Xeon)."]}